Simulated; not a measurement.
{"formula": "Co2RhIr", "space_group": "P4mm", "property": "orbital make-up of the electronic states", "method": {"name": "r²SCAN, with Löwdin's projections of the states", "program": "our DFT code", "known_error": "In our tests on 61 crystals, our DFT code and VASP agreed within 0.05 eV on a centre and 1 point on a share nine times in ten, but another choice of orbitals often changes a share by 10 to 60% of itself, and typically moves a centre by 0.1 eV, or by 0.3 for an early metal's d and 0.7 for a metal's p."}, "notes": ["Our DFT code projects the states on free atoms' orbitals, made orthogonal by Löwdin's method, and our own script averages over energy, so counts and shares are approximate.", "A shell's centre is the mean energy of the middle 80% of its filled states, over all its element's atoms, and its marks are the means around their 10% and 90% points. Its count includes its share of the bonds, so a formally empty shell has one too.", "Energies are from the Fermi level, and states are counted down to −12 eV. A shell may have gaps between its marks, so its centre is a mean and needn't be a level. Weight in a distant band can pull a mark far out, and the centre too.", "Densities of states are of both spins, and are converged to about 5%, except beside narrow peaks and in dips. Those at the Fermi level are averaged over about 0.1 eV, so beside a steep edge they take in its tail.", "The rest of the states lies in shells that aren't named, such as most elements' outer s, or in no orbital, as between the atoms. Most metals' empty p shells aren't projected on, so their neighbours' counts and shares take in part of that weight.", "These states are calculated without spin–orbit coupling, which would split Ir 5d.", "The remaining notes are on the crystal's structure and ground state.", "r²SCAN puts the magnetic metals Cr, Fe and Co too low in energy beside many of their compounds, so one that has been made can seem unstable, most of all where that element is among its competing phases.", "r²SCAN can give a metal moments that are too large, or that the real one lacks, and can choose the wrong order."], "values": {"filled_shells": {"Co 3d": {"electrons_per_atom": 7.7, "centre_eV": -3.03, "lower_mark_eV": -5.2, "upper_mark_eV": -0.8}, "Rh 4d": {"electrons_per_atom": 8.2, "centre_eV": -3.17, "lower_mark_eV": -5.8, "upper_mark_eV": -0.8}, "Ir 5d": {"electrons_per_atom": 7.9, "centre_eV": -3.61, "lower_mark_eV": -6.2, "upper_mark_eV": -0.7}}, "states_at_the_fermi_level_per_eV_per_atom": 1.1, "mean_states_per_eV_per_atom_in_ranges_from_the_fermi_level": {"−1.5 to 0 eV": 1.09, "−0.3 to 0 eV": 1.07, "0 to 0.3 eV": 1.08, "0 to 1.5 eV": 1.13}, "shares_at_the_fermi_level_percent": {"Co 3d": 51, "Rh 4d": 21, "Ir 5d": 20, "the rest": 7}, "states_at_the_fermi_level_per_eV_per_atom_of_its_element": {"Co 3d": 1.13, "Rh 4d": 0.93, "Ir 5d": 0.89}}, "structure": {"cell": {"a": 2.7, "c": 6.9}, "sites": [["Co", "1a", 0, 0, 0], ["Co", "1b", 0.5, 0.5, 0.2138], ["Rh", "1a", 0, 0, 0.4684], ["Ir", "1b", 0.5, 0.5, 0.7446]], "relaxed_in": "r²SCAN", "starting_structure": "a calculated one from the Alexandria database"}, "ground_state": {"method": "r²SCAN", "program": "our DFT code", "energy_above_hull_meV_per_atom": 66, "magnetic_order": "antiferromagnetic"}, "notes_on_the_results": {"notes": ["Within 1.5 eV of the Fermi level the density of states, per eV and atom and averaged over about 0.1 eV, is highest (1.72) at +1.00 eV. Within 1.5 eV of the Fermi level it is lowest (0.49) at the upper end of that range.", "The remaining notes are on the crystal's structure and ground state.", "Another structure of this formula, one built by analogy with a form of Mn₂RhIr, in space group Fm-3m, lies 11 meV per atom below the crystal."]}, "run_times": {"this_property": ["Our DFT code, r²SCAN single point with density of states (8 atoms, 507 k-points, 2,880-point k-mesh for the density of states, spin-polarised): 70 s on 16 vCPUs (Intel Xeon)."]}}